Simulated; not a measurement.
{"formula": "Na2CS3", "space_group": "C2/c", "property": "Seebeck coefficient against doping and temperature", "of": {"carriers": "electrons"}, "method": {"name": "Boltzmann equation at a constant relaxation time, on HSE06's bands with spin–orbit coupling, as our own script fitted them to its levels and r²SCAN's", "program": "The DFT code and BoltzTraP2 26.3.1", "known_error": "In our only tests with gaps over 1 eV in r²SCAN, on three oxides and TiCoSb, whose gaps reach 2.2 eV, it fell short of all 14 measured coefficients, typically by a third."}, "notes": ["BoltzTraP2 interpolated the bands from 233 k-points that symmetry leaves distinct, and misses further points near the edges by about 2 meV.", "Each mass is that of one parabolic band with as many electrons and the same conductivity or Seebeck coefficient.", "The values without an axis are for grains of all orientations side by side. In so low a symmetry the axes are the conductivity's principal ones, which are found anew at each doping and temperature.", "While one sign of carrier conducts, the coefficient depends on how the relaxation time changes with energy, and not on its length. The second set of values has scattering in proportion to the density of states, which in doped crystals missed measurements by more, nearly always falling short, and sometimes had the wrong sign.", "The highest power factor is sought among the dopings of 10¹⁷ to 10²¹ per cm³ that give the coefficient the carriers' own sign, and leave the Fermi level within 0.5 eV of the gap.", "Doping only moves the Fermi level in the static crystal's bands, which is crude at 10²¹ per cm³. Phonon drag and polarons are left out, and whether the crystal can be so doped or so heated isn't calculated.", "The remaining notes are on the crystal's structure and ground state.", "The gap in r²SCAN is typically 20 to 30% too narrow, by our tests."], "structure": {"cell": {"a": 10.006, "b": 6.329, "c": 8.511, "beta": 107.14}, "sites": [["Na", "8f", 0.1293, 0.2013, 0.108], ["C", "4e", 0, 0.5886, 0.25], ["S", "4e", 0, 0.8607, 0.25], ["S", "8f", 0.132, 0.4512, 0.3873]], "relaxed_in": "r²SCAN", "starting_structure": "a calculated one from the Materials Project"}, "values": {"net_doping_per_cm3": [1e+18, 1e+19, 1e+20, 1e+21], "seebeck_coefficient_microvolt_per_K": {"300 K": [-551, -354, -170, -43], "600 K": [-637, -439, -245, -82], "900 K": [-685, -487, -291, -112]}, "seebeck_coefficient_with_scattering_by_density_of_states_microvolt_per_K": {"300 K": [-493, -298, -124, -24], "600 K": [-588, -390, -200, -50], "900 K": [-638, -440, -246, -72]}, "seebeck_coefficient_by_axis_microvolt_per_K": {"best conducting": {"300 K": [-555, -358, -174, -41], "600 K": [-641, -443, -249, -79], "900 K": [-686, -488, -291, -108]}, "second": {"300 K": [-552, -355, -168, -43], "600 K": [-633, -435, -240, -82], "900 K": [-682, -484, -288, -114]}, "third": {"300 K": [-540, -344, -162, -48], "600 K": [-638, -440, -248, -90], "900 K": [-692, -494, -298, -120]}}, "conductivity_over_relaxation_time_1e18_per_ohm_m_s": {"300 K": [0.031, 0.3, 3.0, 23], "600 K": [0.027, 0.27, 2.7, 22], "900 K": [0.024, 0.24, 2.4, 20]}, "conductivity_over_relaxation_time_by_axis_1e18_per_ohm_m_s": {"best conducting": {"300 K": [0.039, 0.39, 3.9, 32], "600 K": [0.036, 0.36, 3.6, 30], "900 K": [0.033, 0.33, 3.2, 28]}, "second": {"300 K": [0.037, 0.37, 3.6, 25], "600 K": [0.033, 0.32, 3.2, 25], "900 K": [0.029, 0.29, 2.8, 23]}, "third": {"300 K": [0.015, 0.15, 1.4, 11], "600 K": [0.013, 0.13, 1.2, 11], "900 K": [0.012, 0.12, 1.1, 10]}}, "fermi_level_above_the_conduction_band_bottom_eV": {"300 K": [-0.1, -0.04, 0.03, 0.21], "600 K": [-0.26, -0.14, -0.01, 0.2], "900 K": [-0.44, -0.26, -0.07, 0.18]}, "conductivity_mass_in_electron_masses": {"300 K": [0.92, 0.92, 0.95, 1.2], "600 K": [1.0, 1.0, 1.1, 1.3], "900 K": [1.2, 1.2, 1.2, 1.4]}, "seebeck_mass_in_electron_masses": {"300 K": [1.6, 1.6, 1.6, 1.4], "600 K": [1.5, 1.5, 1.5, 1.4], "900 K": [1.5, 1.5, 1.5, 1.4]}, "highest_power_factor_over_relaxation_time_1e10_W_per_m_K2_s": {"300 K": 8.7, "600 K": 19, "900 K": 29}, "doping_at_that_power_factor_per_cm3": {"300 K": 1e+20, "600 K": 3e+20, "900 K": 5e+20}, "seebeck_coefficient_at_that_power_factor_microvolt_per_K": {"300 K": -145, "600 K": -158, "900 K": -164}, "gap_of_these_bands_eV": 2.2}, "ground_state": {"method": "r²SCAN", "program": "dft", "energy_above_hull_meV_per_atom": 98, "magnetic_order": "none"}, "notes_on_the_results": {"notes": ["The bands are r²SCAN's, corrected by a fit to HSE06's own levels at 53 k-points. Near the edges the fit misses a point that is left out of it by about 1 meV, on average.", "The bands have a gap of 2.20 eV, against a gap of 1.47 eV in r²SCAN with spin–orbit coupling.", "Within 0.3 eV of their bottom, the conduction bands have minima at a point near k = (0.75, 0, −0.54) (2 valleys). Here k is in the reciprocal axes of the conventional cell. Valleys with a barrier of under 15 meV between them count as one."]}, "run_times": {"this_property": ["r²SCAN+SOC single point with band energies, 6 runs (12 atoms, 42 k-points): from 5 s (bands at 8 k-points) to 42 s (bands at 98 k-points) on 16 vCPUs, summing to 2.0 min.", "Gaussian-process model of a hybrid's correction to the bands, 3 runs: 1 to 2 s each on 4 vCPUs (AMD EPYC), summing to 5 s.", "HSE06+SOC single point with band energies, 2 runs (12 atoms, 18 k-points, light settings): 87 s (bands at 25 k-points) and 2.8 min (bands at 20 k-points) on 16 vCPUs (Intel Xeon).", "BoltzTraP2, band interpolation and Boltzmann transport (12 atoms, 7 bands, 233 irreducible k-points): 7 s on 4 vCPUs (AMD EPYC).", "BoltzTraP2, band interpolation and search for valleys (12 atoms, 7 bands, 233 irreducible k-points): 4 s on 4 vCPUs (AMD EPYC).", "Together these used 1.7 vCPU-hours."]}}